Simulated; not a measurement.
{"property": "core-level binding energies and their shifts (XPS)", "surface": "amorphous SiO₂ with 4.1 OH per nm²", "species": "SiMe3(NMe2) ((dimethylamino)trimethylsilane), adsorbed whole. No atom of it is within bonding distance of the surface. It accepts 1 hydrogen bond.", "structure_from": "r²SCAN+rVV10 in our DFT code relaxed it, after a search with a learned potential. It's the lowest structure found in which the adsorbate stays whole, and its reactions, which may lead lower, weren't searched for. In that functional it lies at -1.08 eV from the clean slab and the free adsorbate.", "series": ["Core levels after adsorption of trimethylsilyl compounds, Me3SiX, on amorphous SiO₂ with 4.1 OH per nm², changing the group X", "Core levels after adsorption of SiMe3(NMe2) on hydroxylated amorphous oxides, changing the oxide", "Core levels after adsorption of SiMe3(NMe2) on hydroxylated SiO₂, changing its form and face", "Core levels after adsorption of SiMe3(NMe2) on the metals, nitrides and oxides that meet in selective deposition, changing the surface", "Core levels after adsorption of SiMe3(NMe2) on amorphous SiO₂, changing how the surface is ended"], "slab": "The slab was cut from a glass that the learned potential PET-MAD-S 1.6 quenched from the melt, and that r²SCAN+rVV10 relaxed to zero stress. Its lower part is held, and the cut bonds there are capped with H or OH. That potential chose which silanols to condense, and annealed the top, and r²SCAN+rVV10 then chose among several forms. Here its cell has 60 O, 30 Si, 27 H, 5 C and N in all, on 1.45 nm², which makes 0.69 of the added species per nm². This is one patch of 1.5 nm² of one glass, whose sites differ from each other and from other patches'. It has strained small rings, and hollows about 5 Å deep. The clean face is metastable, as a rearranged form of a slab of 101 atoms lies about 1.6 eV lower in r²SCAN+rVV10.", "definition": "A binding energy is the energy that takes one electron out of that atom's core shell, with the other electrons relaxed and the nuclei held, as in the main line of an X-ray photoelectron spectrum (XPS). It counts from the clean face's vacuum level, with the substrate's own lines held where they are on the clean face, as spectra are aligned in practice. A measured spectrum counts from the sample's Fermi level, and so lies several eV lower, so it's the distances between the lines here, the substrate's included, that compare with one. A shift is this line less the other, so that a positive one is a higher binding energy. Its initial-state part is the change in the depth of the shell's Kohn–Sham level without a hole, and its final-state part is the rest, which is negative where the hole is better screened. Satellites, multiplets and vibrations are left out.", "method": "Plane-wave PAW DFT in VASP 6.6.1, in r²SCAN, HSE06 and PBEsol, all on that one structure, with a cutoff of 450 eV, real-space projectors, Gaussian smearing of 0.05 eV, the Γ point, and the Coulomb kernel cut off across the vacuum. The PAW files are O, Si_GW, H, C and N_GW. Each energy is the difference of two self-consistent total energies, with and without the hole (ΔSCF). The hole is spherical and has no spin, and the rest of the core is frozen. The runs have no spin. The electron leaves the slab. Our own classical correction turns the thin slab, with a hole in every cell, into a thick solid with one hole. It treats the hole as a charge in a layered dielectric (after Komsa and Pasquarello, Phys. Rev. Lett. 110, 095505, 2013), whose permittivity is the slab's own answer to a field in r²SCAN. With a hole the bands' fillings are held, with few or no empty bands, so VASP's warnings of too few bands and of their order are expected. The energy is minimised until a step gains under 3 meV, or for at most 16 steps (twice, if those still gain over 30), in PBEsol from the ground state's orbitals, and then in each other functional from the last one's. That aims at the state which grows out of the ground state, though where the hole pulls an empty level down, electrons can drift into it. Charges are Bader's, from critic2, and count the hole's own. They're only a rough guide to a shift, since a hole makes its atom's basin swell, and the border between two atoms of one element moves easily. So a species' gain of Bader electrons overstates what the hole draws from the slab, most of all where its atom is bonded to the surface. A bond here is a distance within about 0.4 Å of the sum of two covalent radii.", "scale": "The calculation gives only differences, so each functional is made to match one measured line of each element, which no shift depends on: Si 2p3/2 at 107.1 eV in SiH4 gas (our estimate from the 107.3 eV that Ozaki et al., 2016 give for Si 2p, which we take for the doublet's centre); N 1s at 405.52 eV in NH3 gas (as given by Jana and Herbert, 2023); C 1s at 290.84 eV in CH4 gas (as given by Wang and Chong, 2025); O 1s at 539.9 eV in H2O gas (as given by Ozaki et al., 2016).", "known_errors": "Our lab check was on OH, water and small molecules on oxides, half of them on TiO₂. r²SCAN missed 14 measured shifts between two lines of one element in one sample by 0.30 eV on average, or 11% of their mean size (HSE06 by 0.31 eV and PBEsol by 0.29 eV), and by 1.1 at most, and had the right sign in 14 of the 14 of 0.2 eV or more. It missed 4 distances between lines of unlike elements by 0.34 eV on average, or 0.16% (HSE06 by 0.26 eV and PBEsol by 0.53 eV), and by 0.5 at most. That met our own marks. It had no case like this one, with such a species on this sort of substrate, so these values' errors may be larger. On the molecules by which we chose the PAW files, r²SCAN's shifts differed on average from those of all-electron PySCF, whose whole core relaxes, by 0.18 eV for Si (7%; 6 molecules; 0.11 eV in the final-state part alone), 0.04 eV for N (1%; 8 molecules; 0.02 eV in the final-state part alone), 0.05 eV for C (1%; 10 molecules; 0.03 eV in the final-state part alone) and 0.03 eV for O (2%; 8 molecules; 0.05 eV in the final-state part alone). In tests on a few insulators and semiconductors, a line moved by 0.03 eV on average and 0.16 at most with the holes twice as far apart, at the same coverage (21 holes, in PBEsol); by 0.03 eV on average and 0.10 at most with a thicker slab (9 holes, in PBEsol); by 0.01 eV on average and 0.08 at most with a finer k-mesh (15 holes, in PBEsol); by 0.03 eV on average and 0.13 at most with a cutoff of 600 eV and exact projectors (9 holes, in r²SCAN). Between our thin slabs of one compound, the distance of the substrate's own lines from each other varies by up to about 0.4 eV (0.7 in SrTiO₃). No shift of a surface species from a free molecule was checked against measurements, and such a one also has the error of the face's vacuum level. The lines are for this coverage, and include the field of the species in the other cells. In three PBEsol tests outside metals, a quarter of the coverage moved a line by 0.14 to 0.37 eV, or 14 to 27% of the species' change to the vacuum level. A line also depends on its structure: bonds 0.02 Å shorter moved one molecule's Hf 4f by 0.22 eV.", "substrate": {"about": "Its own lines are of a hole on one atom near the clean slab's middle, which is only 5 Å under its outermost atoms, moved by their initial-state shifts to the mean of that element's atoms there.", "binding_energy_eV": {"Si 2p3/2": {"r²SCAN": 108.86, "HSE06": 108.91, "PBEsol": 108.59}, "O 1s": {"r²SCAN": 538.2, "HSE06": 538.17, "PBEsol": 538.16}}, "standard_deviation_of_those_atoms'_levels_in_r²SCAN_eV": {"Si": 0.18, "O": 0.16}, "electronic_permittivity_in_the_slab's_middle_in_r²SCAN": 2.3, "change_of_the_vacuum_level_from_the_clean_face's_in_r²SCAN_eV": -0.49}, "lines": [{"line": "Si 2p3/2", "atom": "Si1", "which_is": "Si in SiMe3(NMe2) (which has no bond to the surface), bonded to N and 3 C", "atoms_like_it_with_itself": 1, "bond_lengths_ang": {"N": [1.8], "C": [1.86, 1.86, 1.87]}, "height_over_the_clean_face's_outermost_heavy_atom_ang": 0.6, "binding_energy_eV": {"r²SCAN": 105.99, "HSE06": 106.01, "PBEsol": 105.94}, "shifts": [{"from": "the substrate's own line", "eV": {"r²SCAN": -2.87, "HSE06": -2.9, "PBEsol": -2.64}, "initial-state_part_in_r²SCAN_eV": -2.49, "final-state_part_in_r²SCAN_eV": -0.38}, {"from": "free SiMe3(NMe2)'s Si bonded to N and 3 C", "eV": {"r²SCAN": 0.13, "HSE06": 0.13, "PBEsol": 0.09}, "initial-state_part_in_r²SCAN_eV": 0.78, "final-state_part_in_r²SCAN_eV": -0.65}], "in_r²SCAN": {"bader_charge_without_and_with_the_hole_e": [2.84, 2.08], "species'_gain_of_bader_electrons_with_the_hole": 0.06, "correction_for_the_hole's_images_already_included_eV": 2.43}}, {"line": "N 1s", "atom": "N2", "which_is": "N in SiMe3(NMe2) (which has no bond to the surface), bonded to 2 C and Si", "atoms_like_it_with_itself": 1, "bond_lengths_ang": {"C": [1.47, 1.47], "Si": [1.8]}, "hydrogen_bonds": ["accepted from O, 1.51 Å from the H"], "height_over_the_clean_face's_outermost_heavy_atom_ang": 1.2, "binding_energy_eV": {"r²SCAN": 404.5, "HSE06": 404.55, "PBEsol": 404.62}, "shifts": [{"from": "free SiMe3(NMe2)'s N bonded to 2 C and Si", "eV": {"r²SCAN": 0.77, "HSE06": 0.78, "PBEsol": 0.73}, "initial-state_part_in_r²SCAN_eV": 1.5, "final-state_part_in_r²SCAN_eV": -0.73}], "in_r²SCAN": {"bader_charge_without_and_with_the_hole_e": [-1.46, -1.31], "species'_gain_of_bader_electrons_with_the_hole": 0.12, "correction_for_the_hole's_images_already_included_eV": 2.5}}, {"line": "C 1s", "atom": "C3", "which_is": "C in SiMe3(NMe2) (which has no bond to the surface), bonded to 3 H and Si", "atoms_like_it_with_itself": 3, "bond_lengths_ang": {"H": [1.09, 1.09, 1.09], "Si": [1.86]}, "height_over_the_clean_face's_outermost_heavy_atom_ang": -0.2, "binding_energy_eV": {"r²SCAN": 289.43, "HSE06": 289.45, "PBEsol": 289.44}, "shifts": [{"from": "free SiMe3(NMe2)'s C bonded to 3 H and Si", "eV": {"r²SCAN": -0.24, "HSE06": -0.24, "PBEsol": -0.3}, "initial-state_part_in_r²SCAN_eV": 0.47, "final-state_part_in_r²SCAN_eV": -0.71}], "in_r²SCAN": {"bader_charge_without_and_with_the_hole_e": [-0.67, -1.39], "species'_gain_of_bader_electrons_with_the_hole": 0.04, "range_of_the_like_atoms'_initial-state_shifts_from_this_one_eV": [-0.01, 0.06], "correction_for_the_hole's_images_already_included_eV": 2.38}}, {"line": "C 1s", "atom": "C4", "which_is": "C in SiMe3(NMe2) (which has no bond to the surface), bonded to 3 H and N", "atoms_like_it_with_itself": 2, "bond_lengths_ang": {"H": [1.09, 1.09, 1.1], "N": [1.47]}, "height_over_the_clean_face's_outermost_heavy_atom_ang": 1.9, "binding_energy_eV": {"r²SCAN": 291.35, "HSE06": 291.36, "PBEsol": 291.28}, "shifts": [{"from": "free SiMe3(NMe2)'s C bonded to 3 H and N", "eV": {"r²SCAN": 0.19, "HSE06": 0.19, "PBEsol": 0.14}, "initial-state_part_in_r²SCAN_eV": 0.83, "final-state_part_in_r²SCAN_eV": -0.64}], "in_r²SCAN": {"bader_charge_without_and_with_the_hole_e": [0.37, -0.78], "species'_gain_of_bader_electrons_with_the_hole": 0.06, "correction_for_the_hole's_images_already_included_eV": 2.54}}], "agreement_of_the_functionals": {"shifts_whose_sign_they_agree_on": 4, "shifts_whose_sign_they_disagree_on": 0, "other_shifts_within_0.1_eV_of_zero_in_one_or_more": 1, "their_mean_span": "0.09 eV, or 11% of the shifts' mean size"}, "clean_face's_top_atoms'_binding_energies_in_r²SCAN_eV": ["Si bonded to 4 O, 1.7 Å deep: 108.88"], "structure": {"about": "In Å, with z along the outward normal. The atoms with lines are numbered, and the rest of the species and the slab's nearest atoms follow.", "cell_ang": [[12.048, 0.0, 0.0], [-0.184, 12.041, 0.0], [0.0, 0.0, 24.0]], "atoms": ["Si1 0.00 0.00 0.00", "N2 -1.53 0.69 0.64", "C3 1.00 1.38 -0.74", "C4 -2.37 -0.31 1.33", "H 1.42 2.05 0.01", "H 1.84 0.95 -1.29", "H 0.44 1.99 -1.45", "C 0.97 -0.78 1.39", "H 1.93 -1.14 1.00", "H 0.45 -1.64 1.83", "H 1.20 -0.07 2.19", "C -0.47 -1.28 -1.26", "H -0.81 -2.21 -0.80", "H 0.39 -1.52 -1.89", "H -1.27 -0.93 -1.91", "C -1.37 1.88 1.48", "H -2.52 -1.17 0.68", "H -3.35 0.13 1.55", "H -1.92 -0.64 2.27", "H -0.79 2.64 0.95", "H -0.86 1.65 2.43", "H -2.35 2.30 1.71", "H -2.55 1.16 -0.38", "O -0.61 3.41 -3.07", "O -3.42 -2.91 -0.95", "O -3.40 1.49 -0.93", "H -3.49 -3.59 -0.27", "O -0.87 0.79 -4.10", "O -0.62 -1.87 -4.54", "O -2.39 3.96 -1.32", "O 0.37 -4.20 -3.47", "O -3.88 -1.96 -3.32", "O -7.38 -1.00 -0.57", "Si -1.40 2.34 -4.02", "Si -1.27 -0.47 -5.07", "H -5.18 1.08 -0.91", "Si -1.40 4.67 -2.39", "H -7.01 -0.10 -0.67", "Si -0.57 -3.50 -4.60", "O -8.41 -3.06 -1.78"]}, "run_times": ["the ground state of a slab in VASP, in PBEsol and then r²SCAN and then HSE06, with its answer to a field (123 atoms): 947 s on 16 vCPUs (AMD EPYC).", "a core hole of a slab in VASP, in PBEsol and then r²SCAN and then HSE06, 4 runs (123 atoms): 497 to 665 s each on 16 vCPUs (AMD EPYC, Intel Xeon)."]}